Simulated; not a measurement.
{"formula": "Zr4Cu", "space_group": "I4/m", "property": "plasma frequency and Fermi velocity", "method": {"name": "r²SCAN", "program": "The DFT code and BoltzTraP2 26.3.1", "known_error": "In our tests on 28 metals, its plasma frequencies missed the measured ones by 13% in the median and were mostly too high, most of all in the magnets Fe and FeSn, at 1.7 and 2.6 times the measured."}, "notes": ["BoltzTraP2 interpolated the bands from 5966 irreducible k-points. The sums over the Fermi surface are at 300 K, without spin–orbit coupling. The plasma frequency is Drude's, unscreened. All electrons are taken to have one mean free path λ, which isn't calculated. Correlations that make electrons heavier are left out."], "values": {"plasma_frequency_eV": 3.47, "rms_fermi_velocity_1e5_m_per_s": 2.98, "resistivity_times_mean_free_path_1e-16_ohm_m2": 13.2, "lowest_plasma_frequency_eV": 3.2, "highest_plasma_frequency_eV": 3.95, "resistivity_times_mean_free_path_along_best_axis_1e-16_ohm_m2": 10.7, "resistivity_times_mean_free_path_along_worst_axis_1e-16_ohm_m2": 14.9}, "structure": {"cell": {"a": 8.02, "c": 3.239}, "sites": [["Zr", "8h", 0.2224, 0.4186, 0], ["Cu", "2a", 0, 0, 0]], "relaxed_in": "r²SCAN", "starting_structure": "a calculated one from the Alexandria database"}, "ground_state": {"method": "r²SCAN", "program": "dft", "energy_above_hull_meV_per_atom": 67, "magnetic_order": "none"}, "notes_on_the_results": {"notes": ["The plasma frequency is 3.20 eV in the ab plane and 3.95 along c, with a root mean square of 3.47. On their own k-mesh, these sums have 1.08 states per eV and atom at the Fermi level.", "The resistivity times λ is 14.9 × 10⁻¹⁶ Ω m² in the ab plane and 10.7 along c, with a harmonic mean of 13.2."]}, "run_times": {"this_property": ["r²SCAN single point with band energies, 6 runs (5 atoms, 648 k-points): from 12 s (bands at 96 k-points) to 23 s (bands at 320 k-points) on 4 vCPUs (AMD EPYC), summing to 1.9 min.", "r²SCAN single point with band energies, 5 runs (5 atoms, 648 k-points): from 9 s (bands at 678 k-points) to 20 s (bands at 1,989 k-points) on 16 vCPUs (AMD EPYC), summing to 77 s.", "BoltzTraP2, band interpolation and Boltzmann transport, 4 runs (5 atoms): from 4 s (6 bands, 96 irreducible k-points) to 35 s (7 bands, 2,129 irreducible k-points) on 4 vCPUs (AMD EPYC), summing to 52 s.", "BoltzTraP2, band interpolation and Boltzmann transport (5 atoms, 7 bands, 5,966 irreducible k-points): 2.0 min on 32 vCPUs (AMD EPYC).", "Together these used 96 vCPU-minutes."]}}